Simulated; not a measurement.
{"formula": "MnNiGe", "space_group": "P4/nmm", "property": "magnetocrystalline anisotropy and orbital moments", "method": {"name": "r²SCAN with spin–orbit coupling, in the projected form, by second variation, summed by tetrahedra", "program": "dft", "known_error": "On 20 ferromagnetic metals in our tests, given their measured structures and orders, it had the measured easy direction for 16 and the anisotropy constant within a factor of two for 10, but another order can reverse its sign. r²SCAN has no unique form for spins that can tilt. On 60 random magnets with small cells, in the DFT code but with smearing, older PAW data and coarser k-meshes, the spin–orbit part in its multicollinear form, which we trust less, differed from the projected form's by a median of 21%, and had the other sign for 6. In the projected form, second variation came within 10% of self-consistent runs for 56 of the 58 of those that had both."}, "notes": ["The anisotropy is for 0 K, and includes the dipolar energy. We haven't tested the orbital moments against measurements.", "The remaining notes are on the crystal's structure and ground state.", "r²SCAN can give a metal moments that are too large, or that the real one lacks, and can choose the wrong order.", "r²SCAN's large moments on Mn made several metals' volumes over 5% too large in our tests."], "caution": "Some of these results are doubtful; see the notes after them.", "values": {"anisotropy_constant_MJ_per_m3": -0.11, "anisotropy_energy_meV_per_magnetic_atom": -0.029, "easy_plane_at_right_angles_to": "c", "direction_is_clear_of_the_k_point_error": true, "field_that_turns_it_out_of_the_plane_T": 0.31, "spin_magnetisation_T": 0.92, "orbital_moments_μB": {"spins along c": {"Mn": 0.019, "Ni": 0.014, "Ge": 0.002}, "spins along a": {"Mn": 0.013, "Ni": 0.011, "Ge": 0.002}}}, "structure": {"origin_choice": 2, "cell": {"a": 3.644, "c": 6.082}, "sites": [["Mn", "2c", 0.25, 0.25, 0.3306], ["Ni", "2a", 0.75, 0.25, 0], ["Ge", "2c", 0.25, 0.25, 0.744]], "relaxed_in": "r²SCAN", "starting_structure": "a calculated one from the Alexandria database"}, "ground_state": {"method": "r²SCAN", "program": "dft", "energy_above_hull_meV_per_atom": 43, "magnetic_order": "ferromagnetic"}, "notes_on_the_results": {"notes": ["Spin–orbit coupling is added to the collinear state by second variation. In r²SCAN the spin moments within atomic spheres are Mn 3.55, Ni −0.20, Ge −0.13 μB.", "The spins lie in the plane at right angles to c. Along c they cost 0.0288 meV per magnetic atom more, so K = −0.114 MJ/m³, to within about 0.013 from the k-points and how they are summed.", "In meV per magnetic atom, the energy along a less that along c is made of −0.0038 from spin–orbit coupling in second variation with smearing, +0.0016 from removing the smearing and −0.0265 from the dipolar fields between the atoms (without a sample's shape). Half the change in each element's spin–orbit energy is Mn +0.0532, Ni −0.0698, Ge +0.0144. That splits what two elements cause together equally between them, and would add up to the first part if second order were exact.", "Orbital moments are means over a site's atoms, projected on orthogonalised (Löwdin) atomic orbitals, in second variation, and positive where parallel to the atom's spin.", "As a magnet it has no easy axis, and so no magnetic hardness.", "The elements' parts nearly cancel, so second variation may be far off a self-consistent result.", "The dipolar part is summed over the spin density of the run without spin–orbit coupling. It leaves out each atom's field on itself, taking an atom to be all the points that lie nearest to it. With touching spheres as the atoms, it would be −0.0256 meV per magnetic atom, in place of −0.0265.", "In its projected form, r²SCAN sees the spin density only along the direction that is being tested, so a tilt of the spins away from that direction has no exchange field.", "The finest k-mesh has 3,888 points. The directions' energies are summed on it by tetrahedra, which have no smearing but converge more slowly with the k-mesh. The density, the spin and orbital moments and the elements' shares have a Gaussian smearing of 0.1 eV. The PAW data and the cutoff, of 528 eV, are the defaults of the DFT code.", "The remaining notes are on the crystal's structure and ground state.", "The crystal lies 43 meV per atom above another structure of this formula, one from our own calculations in space group P-62m.", "Another structure of this formula, one from the Materials Project in space group Pnma, lies 29 meV per atom below the crystal."]}, "run_times": {"this_property": ["r²SCAN single point (6 atoms, 486 k-points, spin-polarised): 17 s on 4 vCPUs (Intel Xeon).", "NumPy and SciPy, dipolar sum over the spin density: 4 s on 4 vCPUs (Intel Xeon).", "r²SCAN single point with force-theorem magnetic anisotropy, continued from the converged state (6 atoms, 486 k-points, 3,888-point k-mesh for the non-self-consistent bands, spin-polarised): 2.2 min on 4 vCPUs (Intel Xeon).", "Together these used 10 vCPU-minutes."]}}